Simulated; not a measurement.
{"material": "amorphous SiO₂/largely crystalline HfO₂ with an oxide layer of Pr", "family": "dipole layers between amorphous silica and largely crystalline hafnia", "design": {"dopant": "Pr", "codopant": null, "share": 50}, "added_cations_1e14_per_cm2": {"Pr": 7.26}, "method": "Learned potentials made this structure. NEP89 quenched the two films, and PET-MAD relaxed them, and then, with every mass set to 25 u, melted the middle of the stack at 5000 K, held it at 3200 K for 4.5 ps, cooled it to 1400 K in 9 ps and then to 100 K, and relaxed it. r²SCAN in our DFT code at 500 eV (PAW, Γ point, dipole correction) then relaxed it for up to 12 steps, towards 0.12 eV/Å. Atoms tagged 0 stayed where the potentials put them, and those tagged 2 moved as one body. The undoped stacks' and crystalline oxides' values were calculated beforehand in our DFT code, with the same PAW files. A threshold shift is the vacuum step of a blank, which is the same stack with a layer of HfO₂, less this stack's. The learned potential is poor for open 4f shells, so it melted La in place of Pr, and only the DFT relaxation tells the two apart. There Pr is trivalent, with its 4f electrons held in the core, so their levels are left out of the gap.", "check_against_measurements": "This method missed its check: for six elements, differences between mean shifts were 0.32 V off, where 0.25 was allowed and predicting no change gives 0.44. That supports a large change's direction, and not its size. The other quantities are unchecked. No measured shift was compared for Pr.", "limits": "There is no silicon channel, gate metal or fixed charge, and the layer was put at the interface by hand. The potentials have no explicit long-range electrostatics. PET-MAD's energies favour large dipoles more than r²SCAN's do, so it probably exaggerates differences between layers. The slab's free faces can set its gap. The melt's height is fixed by an assumed volume for each oxide, which the added thickness mostly repeats.", "note": "This is one small glass. Its step scatters from glass to glass by 0.6 to 1.2 V, depending on the layer, so only the mean of many is a prediction. A state's shares are as our DFT code divides it among the atoms, and another division would give other shares.", "caution": "Some of these results are doubtful; see the notes after them.", "zero_of_the_shifts": "The blank only adds HfO₂ to HfO₂, which should shift nothing, yet its vacuum step lies 0.26 ± 0.05 V from that of the stack with no layer, for an unknown cause. So the zero of these shifts is unsure by about that much, and those from the blank were mostly more negative than the measured ones.", "threshold_shift_of_all_cells_V": {"mean": -0.682, "standard_error": 0.071, "cells": 128, "mean_from_the_stack_with_no_layer": -0.417}, "r2SCAN": {"vacuum_step_hafnia_less_silica_eV": -0.96, "slab_gap_eV": 4.584, "highest_filled_state_shares": {"O": 0.95, "Si": 0.0, "Hf": 0.04, "Pr": 0.01}, "lowest_empty_state_shares": {"O": 0.41, "Si": 0.0, "Hf": 0.58, "Pr": 0.01}, "threshold_shift_V": -0.935, "largest_force_left_eV_per_angstrom": 0.101, "dopants": {"Pr": {"effective_coordination_number": 5.21, "oxygen_bond_angstrom": 2.405, "share_of_its_oxygens_on_Si": 0.69, "share_of_its_oxygens_on_Hf": 0.38}}, "Si_O_Si_bridges": 38, "oxygens_on_one_Si": 20, "O_O_bonds": 0}, "structure_from_the_learned_potentials": {"cell_angstrom": [10.5, 10.5, 30.0], "elements": "O O O O Si Si O Si Si Si Si O O Si O O O O Si O O O Si O O O Si Si O Si Si Si Si O O O O Si O O O Si O Si O O O O Si O O O O O O Si Si O Si O O O O O Si O O O O Si O O Hf O O O O O O O O O O O O O O Hf O Hf O Hf O O Hf O O O O O Hf Hf O Hf O O O O O Hf O Hf Hf Hf O Hf O Hf O Hf O O O O O O Hf Hf Hf O Hf O O O Hf Hf Hf O O O O Hf Hf O Pr O O O Pr Pr O O Pr O O O O O O Pr Pr O Pr Pr", "tags": "11100110101111110100100100100100010101110111101110000011010011101010010111211112112221122211221212112121222222211222121212121112221211212112111211111111111111111111", "positions_angstrom": [[1.638, 3.685, 11.442], [5.362, 6.74, 14.153], [0.189, 6.86, 13.47], [1.158, 9.436, 7.574], [10.282, 9.322, 8.381], [7.416, 4.494, 11.821], [2.426, 0.343, 10.625], [3.871, 9.848, 6.889], [9.64, 0.514, 13.172], [7.702, 5.45, 6.84], [3.818, 0.181, 9.772], [4.549, 6.955, 11.431], [1.175, 6.221, 11.068], [8.857, 8.438, 17.015], [6.068, 7.892, 18.809], [8.32, 1.258, 12.494], [6.388, 6.367, 6.641], [5.608, 1.007, 12.504], [8.786, 3.986, 9.233], [4.925, 8.612, 6.719], [10.286, 4.471, 9.622], [4.45, 1.598, 9.21], [5.206, 7.167, 7.402], [6.72, 9.027, 12.434], [5.641, 7.363, 8.967], [8.546, 9.056, 5.801], [4.308, 6.33, 12.967], [4.771, 2.083, 7.697], [7.656, 3.997, 6.106], [1.254, 4.769, 10.297], [1.164, 9.407, 5.963], [3.706, 4.853, 8.297], [9.131, 0.048, 6.204], [4.794, 4.966, 9.518], [3.899, 6.18, 7.361], [8.084, 3.609, 10.632], [9.299, 10.493, 7.833], [6.914, 1.766, 13.12], [6.622, 3.347, 12.7], [4.306, 4.727, 12.797], [9.624, 7.906, 7.92], [5.401, 9.873, 12.222], [2.742, 6.775, 13.283], [3.718, 9.915, 14.715], [4.867, 9.896, 10.689], [0.422, 7.996, 5.555], [1.971, 4.012, 14.699], [6.724, 5.768, 11.072], [5.423, 6.303, 10.226], [3.931, 3.467, 7.465], [6.352, 2.299, 7.565], [4.395, 0.877, 6.654], [0.125, 0.099, 5.497], [2.744, 9.601, 5.704], [4.197, 9.433, 13.229], [1.114, 9.977, 11.111], [9.46, 7.758, 6.284], [9.293, 9.59, 13.801], [7.792, 2.586, 6.911], [8.871, 6.288, 6.064], [8.376, 5.175, 12.93], [6.899, 1.72, 14.72], [8.888, 7.333, 15.814], [8.246, 1.367, 5.922], [2.782, 4.123, 16.136], [8.867, 2.793, 8.122], [1.511, 8.668, 11.956], [2.251, 5.004, 8.996], [7.91, 5.144, 8.446], [1.401, 7.108, 12.402], [3.472, 9.816, 8.477], [0.116, 9.483, 9.933], [1.954, 2.57, 19.075], [3.134, 9.515, 20.772], [1.481, 9.525, 24.5], [0.912, 7.715, 18.743], [8.453, 6.142, 20.739], [2.459, 5.653, 16.789], [0.828, 0.772, 18.81], [6.724, 6.026, 24.503], [3.336, 0.72, 18.725], [6.598, 6.064, 17.014], [1.796, 7.774, 22.683], [9.539, 9.53, 24.45], [9.535, 6.034, 24.458], [8.442, 9.481, 20.738], [0.462, 2.541, 20.564], [5.576, 0.777, 24.071], [4.326, 4.284, 22.49], [8.168, 6.03, 22.981], [5.973, 0.767, 18.814], [4.616, 7.804, 20.359], [4.326, 0.777, 22.485], [7.051, 4.279, 22.687], [7.131, 5.954, 19.007], [7.05, 0.778, 22.687], [3.189, 6.121, 20.791], [4.282, 6.037, 24.448], [8.686, 7.744, 18.564], [3.296, 4.279, 18.993], [5.58, 4.278, 24.075], [4.566, 0.783, 20.387], [7.05, 7.778, 22.689], [4.638, 4.28, 20.424], [1.799, 0.777, 22.683], [9.578, 0.778, 22.497], [9.538, 2.528, 24.452], [6.724, 9.528, 24.503], [1.796, 4.281, 22.677], [2.914, 9.526, 22.967], [4.283, 9.529, 24.44], [9.883, 0.814, 20.363], [1.908, 9.532, 19.149], [0.333, 0.776, 24.078], [9.577, 4.281, 22.498], [5.575, 7.778, 24.075], [8.552, 0.884, 18.828], [0.334, 4.277, 24.079], [5.721, 6.073, 20.536], [0.331, 7.775, 24.081], [0.463, 9.49, 20.562], [1.48, 6.023, 24.501], [5.986, 4.251, 18.894], [1.48, 2.53, 24.494], [4.376, 3.836, 15.797], [3.165, 2.446, 20.793], [7.184, 2.593, 19.18], [2.916, 6.028, 22.97], [8.166, 9.528, 22.979], [4.283, 2.529, 24.439], [9.86, 4.292, 20.353], [6.724, 2.528, 24.499], [5.688, 9.557, 20.648], [10.239, 9.259, 16.837], [8.168, 2.528, 22.977], [9.893, 7.714, 20.336], [2.915, 2.53, 22.965], [5.706, 2.492, 20.642], [8.467, 2.525, 20.845], [9.578, 7.775, 22.497], [0.509, 6.032, 20.59], [2.01, 5.94, 19.099], [7.157, 9.632, 19.154], [4.325, 7.777, 22.487], [6.83, 4.296, 15.535], [10.164, 1.555, 14.298], [4.908, 9.751, 15.852], [8.48, 4.295, 18.884], [4.854, 7.501, 16.606], [0.919, 7.487, 15.687], [0.78, 4.305, 18.814], [7.609, 9.49, 17.045], [3.298, 2.843, 12.972], [0.303, 0.512, 12.032], [9.03, 3.678, 15.537], [6.971, 2.492, 17.13], [2.384, 2.809, 17.044], [2.594, 8.901, 15.315], [3.417, 1.012, 14.669], [10.292, 3.89, 13.798], [8.097, 7.634, 13.528], [3.41, 7.834, 18.672], [4.716, 1.508, 16.72], [8.833, 1.266, 16.289]]}, "structure_after_r2SCAN": {"cell_angstrom": [10.5, 10.5, 30.0], "elements": "O O O O Si Si O Si Si Si Si O O Si O O O O Si O O O Si O O O Si Si O Si Si Si Si O O O O Si O O O Si O Si O O O O Si O O O O O O Si Si O Si O O O O O Si O O O O Si O O Hf O O O O O O O O O O O O O O Hf O Hf O Hf O O Hf O O O O O Hf Hf O Hf O O O O O Hf O Hf Hf Hf O Hf O Hf O Hf O O O O O O Hf Hf Hf O Hf O O O Hf Hf Hf O O O O Hf Hf O Pr O O O Pr Pr O O Pr O O O O O O Pr Pr O Pr Pr", "tags": "11100110101111110100100100100100010101110111101110000011010011101010010111211112112221122211221212112121222222211222121212121112221211212112111211111111111111111111", "positions_angstrom": [[1.511, 3.783, 11.41], [5.309, 6.871, 14.051], [0.144, 6.914, 13.381], [1.158, 9.436, 7.574], [10.282, 9.322, 8.381], [7.384, 4.595, 11.775], [2.414, 0.397, 10.583], [3.871, 9.848, 6.889], [9.594, 0.658, 13.003], [7.702, 5.45, 6.84], [3.804, 0.194, 9.754], [4.51, 7.073, 11.35], [1.165, 6.341, 10.98], [8.66, 8.828, 16.733], [5.855, 8.262, 18.472], [8.217, 1.323, 12.355], [6.388, 6.367, 6.641], [5.5, 1.166, 12.341], [8.786, 3.986, 9.233], [4.925, 8.612, 6.719], [10.263, 4.55, 9.562], [4.45, 1.598, 9.21], [5.206, 7.167, 7.402], [6.655, 9.217, 12.45], [5.641, 7.363, 8.967], [8.546, 9.056, 5.801], [4.272, 6.432, 12.87], [4.771, 2.083, 7.697], [7.656, 3.997, 6.106], [1.208, 4.867, 10.252], [1.164, 9.407, 5.963], [3.706, 4.853, 8.297], [9.131, 0.048, 6.204], [4.784, 4.972, 9.521], [3.899, 6.18, 7.361], [8.11, 3.67, 10.652], [9.299, 10.493, 7.833], [6.827, 1.859, 12.993], [6.588, 3.462, 12.64], [4.361, 4.851, 12.633], [9.624, 7.906, 7.92], [5.328, 10.007, 12.168], [2.718, 6.869, 13.202], [3.562, 10.183, 14.563], [4.862, 9.894, 10.628], [0.422, 7.996, 5.555], [1.911, 4.237, 14.405], [6.709, 5.85, 11.013], [5.382, 6.338, 10.207], [3.931, 3.467, 7.465], [6.352, 2.299, 7.565], [4.395, 0.877, 6.654], [0.125, 0.099, 5.497], [2.744, 9.601, 5.704], [4.078, 9.616, 13.125], [1.086, 10.066, 11.077], [9.46, 7.758, 6.284], [9.371, 9.683, 13.562], [7.792, 2.586, 6.911], [8.871, 6.288, 6.064], [8.295, 5.326, 12.889], [6.77, 1.785, 14.582], [8.744, 7.663, 15.598], [8.246, 1.367, 5.922], [2.693, 4.445, 15.839], [8.867, 2.793, 8.122], [1.464, 8.784, 11.971], [2.251, 5.004, 8.996], [7.91, 5.144, 8.446], [1.372, 7.202, 12.342], [3.472, 9.816, 8.477], [0.103, 9.475, 9.929], [1.756, 2.947, 18.746], [2.923, 9.891, 20.41], [1.28, 9.913, 24.153], [0.7, 8.063, 18.333], [8.269, 6.528, 20.412], [2.342, 5.99, 16.431], [0.623, 1.167, 18.469], [6.523, 6.415, 24.155], [3.141, 1.069, 18.382], [6.47, 6.392, 16.716], [1.595, 8.162, 22.336], [9.338, 9.918, 24.103], [9.334, 6.422, 24.11], [8.247, 9.866, 20.411], [0.266, 2.928, 20.233], [5.375, 1.165, 23.724], [4.125, 4.672, 22.143], [7.967, 6.418, 22.634], [5.777, 1.14, 18.51], [4.411, 8.179, 20.018], [4.125, 1.165, 22.138], [6.85, 4.667, 22.34], [6.94, 6.33, 18.698], [6.85, 1.166, 22.339], [2.99, 6.506, 20.464], [4.081, 6.425, 24.101], [8.478, 8.141, 18.27], [3.1, 4.67, 18.672], [5.379, 4.666, 23.727], [4.357, 1.15, 20.049], [6.849, 8.167, 22.342], [4.441, 4.667, 20.094], [1.598, 1.165, 22.336], [9.377, 1.166, 22.149], [9.337, 2.916, 24.104], [6.524, 9.917, 24.156], [1.595, 4.669, 22.33], [2.713, 9.914, 22.62], [4.082, 9.918, 24.093], [9.694, 1.198, 20.026], [1.704, 9.913, 18.769], [0.132, 1.164, 23.73], [9.376, 4.669, 22.15], [5.374, 8.166, 23.728], [8.347, 1.26, 18.522], [0.133, 4.665, 23.731], [5.522, 6.464, 20.221], [0.13, 8.164, 23.734], [0.273, 9.858, 20.184], [1.279, 6.411, 24.154], [5.791, 4.639, 18.597], [1.28, 2.918, 24.147], [4.283, 4.134, 15.536], [2.963, 2.818, 20.449], [6.975, 2.98, 18.878], [2.715, 6.416, 22.622], [7.965, 9.917, 22.632], [4.082, 2.917, 24.092], [9.671, 4.675, 20.011], [6.524, 2.916, 24.151], [5.488, 9.926, 20.327], [10.023, 9.682, 16.566], [7.967, 2.916, 22.63], [9.702, 8.091, 19.998], [2.714, 2.918, 22.618], [5.495, 2.867, 20.321], [8.278, 2.911, 20.515], [9.377, 8.163, 22.15], [0.326, 6.42, 20.248], [1.821, 6.317, 18.779], [6.948, 10.0, 18.84], [4.124, 8.165, 22.14], [6.698, 4.611, 15.272], [10.068, 1.732, 14.114], [4.733, 10.054, 15.707], [8.284, 4.676, 18.567], [4.653, 7.779, 16.319], [0.735, 7.828, 15.548], [0.585, 4.68, 18.467], [7.406, 9.859, 16.739], [3.213, 2.998, 12.798], [0.256, 0.697, 11.858], [8.913, 3.881, 15.395], [6.742, 2.874, 16.856], [2.271, 3.153, 16.756], [2.442, 9.178, 15.16], [3.254, 1.267, 14.452], [10.23, 4.065, 13.662], [8.105, 7.792, 13.344], [3.199, 8.156, 18.333], [4.571, 1.842, 16.465], [8.666, 1.577, 16.082]]}, "notes_on_the_results": {"known_limit": "Where our DFT code holds a lanthanide's 4f shell in the core, it uses pslibrary's PAW files with an added f projector. That projector was set by agreement with VASP, so a repeat in VASP isn't wholly independent. "}, "run_times": ["melt and quench of 2 cells with the learned potential PET-MAD, 64 runs (164 atoms): 1,977 to 4,476 s each on 4 vCPUs (AMD EPYC, Intel Xeon).", "r²SCAN relaxation in our DFT code, 128 runs (164 atoms): 141 to 1,120 s each on 16 vCPUs (AMD EPYC, Intel Xeon).", "HSE06 single point in our DFT code, 4 runs (164 atoms): 504 to 854 s each on 16 vCPUs (AMD EPYC, Intel Xeon)."]}